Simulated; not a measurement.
{"series": "Core levels of the products of the adsorption of H2O2 on the close-packed faces of bare metals", "what_changes": "the metal", "about": "These values are gathered from the members' own records, and the series may have further members that aren't given here. A pair of members is compared in the methods that have both. The methods disagree on it if two put it in opposite orders, each by more than any stated margin, and it's otherwise too close to tell if one is within that margin. Signs are counted likewise. A percentage is null where the mean size is within the margin. Agreement between methods doesn't show that they're right.", "quantities": [{"quantity": "O 1s binding energy from the Fermi level, in eV", "methods_and_checks": ["Plane-wave PAW DFT in VASP 6.6.1, as the difference of total energies with and without a core hole, corrected on a surface for the hole's periodic images. Each functional takes the same structure, which r²SCAN+rVV10 in our DFT code relaxed, mostly from a learned potential's proposal. Each element's binding energies are tied to one measured line, so the functionals' agreement on their size shows little, and it's their changes between members that test them. The runs have a frozen core, and on our test molecules r²SCAN's 2p shifts of Al, Si, P and S were on average 6 to 7% larger than all-electron PySCF's, by up to 0.6 eV, and some metals' were off by as large a share or more. A small shift whose initial- and final-state parts nearly cancel can be off by a larger one. A member with unlike atoms of an element gives the sort that its note names. Unless the quantity names an element, that atom can be of another element from one member to the next, as the one that binds comes first. Outside metals each face has its own zero, its vacuum level, so a change of binding energy between faces includes that of their potentials, and spectra wouldn't show it as it stands. Members can differ in their site and coverage, and their own records have the known errors."], "members": [{"member": "bare Al(111)", "note": "1s of O, bonded to 3 Al of the surface; its sort is unchecked against measurements", "r²SCAN": 531.04, "RPBE": 530.95, "PBEsol": 531.17}, {"member": "bare Co(0001)", "note": "1s of O in OH, bonded to H, and to 3 Co of the surface", "r²SCAN": 531.56, "RPBE": 531.63, "PBEsol": 531.78}, {"member": "bare Cu(111)", "note": "1s of O in OH, bonded to H, and to 3 Cu of the surface", "r²SCAN": 531.15, "RPBE": 531.17, "PBEsol": 531.29}, {"member": "bare Mo(110)", "note": "1s of O in OH, bonded to H, and to 3 Mo of the surface", "r²SCAN": 532.39, "RPBE": 532.35, "PBEsol": 532.5}, {"member": "bare Rh(111)", "note": "1s of O, bonded to 3 Rh of the surface", "r²SCAN": 530.02, "RPBE": 530.16, "PBEsol": 530.37}, {"member": "bare Pd(111)", "note": "1s of O in OH, bonded to H, and to 2 Pd of the surface", "r²SCAN": 529.53, "RPBE": 529.63, "PBEsol": 529.77}, {"member": "bare Ta(110)", "note": "1s of O in OH, bonded to H, and to 3 Ta of the surface", "r²SCAN": 532.82, "RPBE": 532.77, "PBEsol": 532.9}, {"member": "bare W(110)", "note": "1s of O in OH, bonded to H, and to 3 W of the surface; its sort is unchecked against measurements", "r²SCAN": 532.74, "RPBE": 532.7, "PBEsol": 532.84}, {"member": "bare Ir(111)", "note": "1s of O, bonded to 3 Ir of the surface", "r²SCAN": 530.34, "RPBE": 530.47, "PBEsol": 530.69}, {"member": "bare Pt(111)", "note": "1s of O in OH, bonded to H, and to 2 Pt of the surface", "r²SCAN": 529.82, "RPBE": 529.94, "PBEsol": 530.07}], "agreement": {"margin": 0.1, "all methods": {"on_each_member's_sign": {"agree": 10, "disagree": 0}, "on_each_pair's_order": {"agree": 44, "disagree": 0, "too_close_to_tell": 1}}, "RPBE against r²SCAN": {"on_each_member's_sign": {"agree": 10, "disagree": 0}, "on_each_pair's_order": {"agree": 44, "disagree": 0, "too_close_to_tell": 1}, "mean_difference": 0.036, "mean_absolute_difference_as_percent_of_the_mean_size": 0.0, "mean_absolute_difference_in_changes_between_members_as_percent_of_their_mean_size": 7.0}, "PBEsol against r²SCAN": {"on_each_member's_sign": {"agree": 10, "disagree": 0}, "on_each_pair's_order": {"agree": 44, "disagree": 0, "too_close_to_tell": 1}, "mean_difference": 0.197, "mean_absolute_difference_as_percent_of_the_mean_size": 0.0, "mean_absolute_difference_in_changes_between_members_as_percent_of_their_mean_size": 8.1}}}, {"quantity": "shift from free H2O2's O bonded to H and O, in eV", "methods_and_checks": ["Plane-wave PAW DFT in VASP 6.6.1, as the difference of total energies with and without a core hole, corrected on a surface for the hole's periodic images. Each functional takes the same structure, which r²SCAN+rVV10 in our DFT code relaxed, mostly from a learned potential's proposal. Each element's binding energies are tied to one measured line, so the functionals' agreement on their size shows little, and it's their changes between members that test them. The runs have a frozen core, and on our test molecules r²SCAN's 2p shifts of Al, Si, P and S were on average 6 to 7% larger than all-electron PySCF's, by up to 0.6 eV, and some metals' were off by as large a share or more. A small shift whose initial- and final-state parts nearly cancel can be off by a larger one. A member with unlike atoms of an element gives the sort that its note names. Unless the quantity names an element, that atom can be of another element from one member to the next, as the one that binds comes first. Outside metals each face has its own zero, its vacuum level, so a change of binding energy between faces includes that of their potentials, and spectra wouldn't show it as it stands. Members can differ in their site and coverage, and their own records have the known errors."], "members": [{"member": "bare Al(111)", "note": "1s of O, bonded to 3 Al of the surface; counted from free H2O2's O bonded to H and O; its sort is unchecked against measurements", "r²SCAN": -5.77, "RPBE": -5.93, "PBEsol": -5.7}, {"member": "bare Co(0001)", "note": "1s of O in OH, bonded to H, and to 3 Co of the surface; counted from free H2O2's O bonded to H and O", "r²SCAN": -4.31, "RPBE": -4.43, "PBEsol": -4.09}, {"member": "bare Cu(111)", "note": "1s of O in OH, bonded to H, and to 3 Cu of the surface; counted from free H2O2's O bonded to H and O", "r²SCAN": -4.87, "RPBE": -5.07, "PBEsol": -4.76}, {"member": "bare Mo(110)", "note": "1s of O in OH, bonded to H, and to 3 Mo of the surface; counted from free H2O2's O bonded to H and O", "r²SCAN": -3.86, "RPBE": -4.05, "PBEsol": -3.73}, {"member": "bare Rh(111)", "note": "1s of O, bonded to 3 Rh of the surface; counted from free H2O2's O bonded to H and O", "r²SCAN": -5.72, "RPBE": -5.72, "PBEsol": -5.31}, {"member": "bare Pd(111)", "note": "1s of O in OH, bonded to H, and to 2 Pd of the surface; counted from free H2O2's O bonded to H and O", "r²SCAN": -6.06, "RPBE": -6.14, "PBEsol": -5.81}, {"member": "bare Ta(110)", "note": "1s of O in OH, bonded to H, and to 3 Ta of the surface; counted from free H2O2's O bonded to H and O", "r²SCAN": -3.17, "RPBE": -3.42, "PBEsol": -3.19}, {"member": "bare W(110)", "note": "1s of O in OH, bonded to H, and to 3 W of the surface; counted from free H2O2's O bonded to H and O; its sort is unchecked against measurements", "r²SCAN": -3.22, "RPBE": -3.46, "PBEsol": -3.21}, {"member": "bare Ir(111)", "note": "1s of O, bonded to 3 Ir of the surface; counted from free H2O2's O bonded to H and O", "r²SCAN": -4.98, "RPBE": -5.02, "PBEsol": -4.64}, {"member": "bare Pt(111)", "note": "1s of O in OH, bonded to H, and to 2 Pt of the surface; counted from free H2O2's O bonded to H and O", "r²SCAN": -5.27, "RPBE": -5.38, "PBEsol": -5.07}], "agreement": {"margin": 0.1, "all methods": {"on_each_member's_sign": {"agree": 10, "disagree": 0}, "on_each_pair's_order": {"agree": 42, "disagree": 1, "too_close_to_tell": 2}}, "RPBE against r²SCAN": {"on_each_member's_sign": {"agree": 10, "disagree": 0}, "on_each_pair's_order": {"agree": 42, "disagree": 0, "too_close_to_tell": 3}, "mean_difference": -0.139, "mean_absolute_difference_as_percent_of_the_mean_size": 2.9, "mean_absolute_difference_in_changes_between_members_as_percent_of_their_mean_size": 8.1}, "PBEsol against r²SCAN": {"on_each_member's_sign": {"agree": 10, "disagree": 0}, "on_each_pair's_order": {"agree": 42, "disagree": 1, "too_close_to_tell": 2}, "mean_difference": 0.172, "mean_absolute_difference_as_percent_of_the_mean_size": 3.7, "mean_absolute_difference_in_changes_between_members_as_percent_of_their_mean_size": 13.3}}}, {"quantity": "shift from the substrate's own line, of a surface atom that the species has changed, in eV", "methods_and_checks": ["Plane-wave PAW DFT in VASP 6.6.1, as the difference of total energies with and without a core hole, corrected on a surface for the hole's periodic images. Each functional takes the same structure, which r²SCAN+rVV10 in our DFT code relaxed, mostly from a learned potential's proposal. Each element's binding energies are tied to one measured line, so the functionals' agreement on their size shows little, and it's their changes between members that test them. The runs have a frozen core, and on our test molecules r²SCAN's 2p shifts of Al, Si, P and S were on average 6 to 7% larger than all-electron PySCF's, by up to 0.6 eV, and some metals' were off by as large a share or more. A small shift whose initial- and final-state parts nearly cancel can be off by a larger one. A member with unlike atoms of an element gives the sort that its note names. Unless the quantity names an element, that atom can be of another element from one member to the next, as the one that binds comes first. Outside metals each face has its own zero, its vacuum level, so a change of binding energy between faces includes that of their potentials, and spectra wouldn't show it as it stands. Members can differ in their site and coverage, and their own records have the known errors."], "members": [{"member": "bare Al(111)", "note": "2p3/2 of surface Al bonded to 9 Al, and to O of the species; its sort is unchecked against measurements", "r²SCAN": 0.46, "RPBE": 0.46, "PBEsol": 0.46}, {"member": "bare Co(0001)", "note": "2p3/2 of surface Co bonded to 9 Co, and to O of the species; its own record has a doubt", "r²SCAN": -0.09, "RPBE": -0.15, "PBEsol": -0.16}, {"member": "bare Cu(111)", "note": "2p3/2 of surface Cu bonded to 9 Cu, and to O of the species", "r²SCAN": -0.4, "RPBE": -0.4, "PBEsol": -0.39}, {"member": "bare Mo(110)", "note": "3d5/2 of surface Mo bonded to 10 Mo, and to O of the species", "r²SCAN": -0.06, "RPBE": -0.09, "PBEsol": -0.08}, {"member": "bare Rh(111)", "note": "3d5/2 of surface Rh bonded to 9 Rh, and to O of the species", "r²SCAN": -0.09, "RPBE": -0.11, "PBEsol": -0.12}, {"member": "bare Pd(111)", "note": "3d5/2 of surface Pd bonded to 9 Pd, and to O of the species", "r²SCAN": 0.22, "RPBE": 0.18, "PBEsol": 0.18}, {"member": "bare Ta(110)", "note": "4f7/2 of surface Ta bonded to 10 Ta, and to O of the species", "r²SCAN": 0.6, "RPBE": 0.57, "PBEsol": 0.57}, {"member": "bare W(110)", "note": "4f7/2 of surface W bonded to 10 W, and to O of the species; its sort is unchecked against measurements", "r²SCAN": -0.12, "RPBE": -0.11, "PBEsol": -0.1}, {"member": "bare Ir(111)", "note": "4f7/2 of surface Ir bonded to 9 Ir, and to O of the species", "r²SCAN": -0.23, "RPBE": -0.23, "PBEsol": -0.22}, {"member": "bare Pt(111)", "note": "4f7/2 of surface Pt bonded to 9 Pt, and to O of the species", "r²SCAN": 0.16, "RPBE": 0.11, "PBEsol": 0.11}], "agreement": {"margin": 0.1, "all methods": {"on_each_member's_sign": {"agree": 6, "disagree": 0, "too_close_to_tell": 4}, "on_each_pair's_order": {"agree": 36, "disagree": 0, "too_close_to_tell": 9}}, "RPBE against r²SCAN": {"on_each_member's_sign": {"agree": 7, "disagree": 0, "too_close_to_tell": 3}, "on_each_pair's_order": {"agree": 37, "disagree": 0, "too_close_to_tell": 8}, "mean_difference": -0.022, "mean_absolute_difference_as_percent_of_the_mean_size": 9.9, "mean_absolute_difference_in_changes_between_members_as_percent_of_their_mean_size": 7.8}, "PBEsol against r²SCAN": {"on_each_member's_sign": {"agree": 6, "disagree": 0, "too_close_to_tell": 4}, "on_each_pair's_order": {"agree": 36, "disagree": 0, "too_close_to_tell": 9}, "mean_difference": -0.02, "mean_absolute_difference_as_percent_of_the_mean_size": 11.5, "mean_absolute_difference_in_changes_between_members_as_percent_of_their_mean_size": 9.7}}}]}